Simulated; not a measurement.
{"formula": "Na3Sc3HfO8", "space_group": "R-3m", "property": "Bader charges", "method": {"name": "r²SCAN, with Bader's analysis of the density", "program": "our DFT code", "known_error": "In our tests on over 100 crystals, our DFT code's and VASP's mean charges of an element differed by 0.01 e in the median, and by about 0.3 e at most, in perchlorates, where our DFT code's match a calculation with all the electrons."}, "notes": ["A Bader charge is not an oxidation state: in a salt it's usually smaller, and in an alloy it also counts how the atoms share the space.", "Our own script averages the atoms' charges, and gives any maximum of the density on a bond between two like atoms of a non-metal or metalloid to those atoms.", "The values leave out spin–orbit coupling.", "The remaining notes are on the crystal's structure and ground state.", "The gap in r²SCAN is typically 20 to 30% too narrow, by our tests."], "structure": {"cell": {"a": 6.332, "c": 16.424}, "sites": [["Na", "9d", 0.5, 0, 0.5], ["Sc", "9e", 0.5, 0, 0], ["Hf", "3a", 0, 0, 0], ["O", "6c", 0, 0, 0.2668], ["O", "18h", 0.1624, 0.8376, 0.0653]], "relaxed_in": "r²SCAN", "starting_structure": "a calculated one from the Alexandria database"}, "values": {"mean_charges_e": {"Na": 0.87, "Sc": 2.07, "Hf": 2.6, "O": -1.43}, "mean_basin_volumes_Å3": {"Na": 8.3, "Sc": 8.5, "Hf": 9.8, "O": 16.1}}, "ground_state": {"method": "r²SCAN", "program": "our DFT code", "energy_above_hull_meV_per_atom": 44, "magnetic_order": "none"}, "run_times": {"this_property": ["Our DFT code, r²SCAN single point with Bader charges (15 atoms, 6×6×6 k-mesh): 28 s on 4 vCPUs (Intel Xeon)."]}}